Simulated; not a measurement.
{"formula": "GeS2", "space_group": "I4_1/acd", "property": "effective masses", "method": {"name": "r²SCAN+rVV10 without spin–orbit coupling or phonons, as the bare bands' conductivity masses, averaged over each edge's carriers at 300 K", "program": "The DFT code and BoltzTraP2 26.3.1", "known_error": "In our tests against HSE06 with spin–orbit coupling, r²SCAN's mean masses were 8% off for the electrons of 12 semiconductors and 13% off for the holes of nine, which were mostly too light."}, "notes": ["A carrier's mass is the harmonic mean over directions.", "The distance to the next band is the least at one k-point, among the states within 0.1 eV of the edge.", "Spin–orbit coupling splits a degenerate valence top, and can make the holes' density-of-states mass lighter.", "Coordinates of k are in the reciprocal axes of the conventional cell.", "The remaining notes are on the crystal's structure and ground state.", "The gap in r²SCAN+rVV10 is typically 20 to 30% too narrow, by our tests."], "values": {"electron_mass_mₑ": 0.77, "electron_masses_by_direction_mₑ": {"in the ab plane": 0.63, "along c": 1.3}, "electron_density_of_states_mass_mₑ": 1.1, "effective_density_of_conduction_states_at_300_K_per_cm3": 2.7e+19, "conduction_bottom_at": "near k = (0, 0, 0.33)", "distance_to_the_next_conduction_band_eV": 0.1, "hole_mass_mₑ": 3.0, "hole_masses_by_direction_mₑ": {"in the ab plane": 2.5, "along c": 5.1}, "hole_density_of_states_mass_mₑ": 4.8, "effective_density_of_valence_states_at_300_K_per_cm3": 2.6e+20, "valence_top_at": "Γ", "distance_to_the_next_valence_band_eV": 0.0}, "structure": {"origin_choice": 2, "cell": {"a": 11.046, "c": 18.837}, "sites": [["Ge", "32g", 0.0943, 0.1247, 0.3109], ["S", "16d", 0, 0.25, 0.0137], ["S", "16e", 0.2125, 0, 0.25], ["S", "32g", 0.0307, 0.0136, 0.8759]], "relaxed_in": "r²SCAN+rVV10", "starting_structure": "a calculated one from the Materials Project"}, "ground_state": {"method": "r²SCAN+rVV10", "program": "dft", "energy_above_hull_meV_per_atom": 0, "magnetic_order": "none"}, "notes_on_the_results": {"notes": ["Two bands meet at the valence top."]}, "run_times": {"this_property": ["r²SCAN+rVV10 single point with band energies, 7 runs (48 atoms, 2×2×2 k-mesh): from 10 s (bands at 1 k-point) to 4.6 min (bands at 320 k-points) on 16 vCPUs (AMD EPYC), summing to 14 min.", "BoltzTraP2, band interpolation and Boltzmann transport (48 atoms, 25 bands, 250 irreducible k-points): 9 s on 4 vCPUs (Intel Xeon).", "Together these used 3.7 vCPU-hours."]}}